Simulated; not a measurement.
{"formula": "Pb(SCN)Cl", "space_group": "Pnma", "property": "refractive index and optical absorption", "method": {"name": "r²SCAN by independent particles, moved to HSE06's gap, without excitons, local fields, phonons or spin–orbit coupling", "program": "dft", "known_error": "In our tests on 54 crystals with direct gaps over 1.2 eV, it missed the refractive index measured below the gap by 3% on average, while Abbe numbers were about a quarter too high, and absorption near the edge was often only half the measured."}, "notes": ["Local fields, which are strong in a molecule or a molecular ion, would lower the index most along its bonds, and can halve the birefringence. If p, d or f levels of Pb form a band edge, spin–orbit coupling mixes them, which can brighten a weak or forbidden transition, though not one that parity forbids, and can shrink the spread between polarisations.", "The onsets share the error of HSE06's gap. In our tests on ten halides of Tl or Pb, HSE06 without spin–orbit coupling missed the measured gap by 0.3 eV on average, either way.", "In our tests on five halides of Tl or Pb, HSE06's gap with the coupling was 0.4 to 1.0 eV narrower than the measured one.", "The remaining notes are on the crystal's structure and ground state.", "Without spin–orbit coupling, the gap in r²SCAN of a halide of Tl or Pb is typically about 10% too narrow.", "With spin–orbit coupling a gap in r²SCAN is usually too narrow, so it needn't be nearer the real one than the gap without."], "caution": "Some of these results are doubtful; see the notes after them.", "structure": {"cell": {"a": 10.133, "b": 4.225, "c": 9.853}, "sites": [["Pb", "4c", 0.1957, 0.25, 0.0728], ["C", "4c", 0.0193, 0.25, 0.6405], ["N", "4c", 0.1295, 0.25, 0.6032], ["S", "4c", 0.3659, 0.25, 0.8092], ["Cl", "4c", 0.4026, 0.25, 0.3978]], "relaxed_in": "r²SCAN", "starting_structure": "a measured one from the Crystallography Open Database"}, "values": {"refractive_index_at_long_wavelengths": 2.23, "electronic_permittivity": 4.99, "refractive_index_at_589_nm": 2.34, "refractive_index_at_589_nm_by_polarisation": {"along a": 2.62, "along b": 2.13, "along c": 2.25}, "birefringence_at_long_wavelengths": 0.42, "birefringence_at_589_nm": 0.491, "abbe_number": 15, "onset_of_direct_absorption_at_1_per_μm_eV": 4.21, "onset_above_band_gap_eV": 0.19, "onset_of_direct_absorption_at_10_per_μm_eV": 4.45, "direct_absorption_at_589_nm_per_μm": 0, "efficiency_of_an_ideal_solar_cell_0.5_μm_thick_by_direct_absorption_percent": 0.0}, "ground_state": {"method": "r²SCAN", "program": "dft", "energy_above_hull_meV_per_atom": 174, "magnetic_order": "none"}, "notes_on_the_results": {"notes": ["Every transition is moved up by 0.58 eV, which makes the least direct gap 4.02 eV, as in HSE06. That is also its band gap.", "The transition across r²SCAN's least direct gap, at Γ, is forbidden or nearly so: its Kane energy 2|p|²/m is under 0.01 eV. The first transition at that point whose mean Kane energy is 1 eV or more lies 0.51 eV higher.", "Some polarisation reaches 1 per μm at 4.09 eV, and at 4.28 eV all of them do, a spread of 0.19 eV. By axis, it is first reached at 4.27 eV along a, 4.28 eV along b and 4.09 eV along c.", "Up to 11 eV, the mean ε₂, smoothed by 0.1 eV, has peaks of 12 at 4.7 eV and 8.3 at 6.0 eV.", "Spin–orbit coupling, which is left out, narrows the least direct gap by 0.64 eV, and may move the onsets by as much."]}, "run_times": {"this_property": ["HSE06 single point with band energies (20 atoms, 12 k-points, bands at 4 k-points): 22 s on 16 vCPUs (AMD EPYC).", "r²SCAN single point with independent-particle optics (20 atoms, 40 k-points, 20-point k-mesh for the optics, 152 bands, k·p interpolation between the k-points): 80 s on 4 vCPUs (AMD EPYC).", "r²SCAN single point with independent-particle optics (20 atoms, 40 k-points, 1 k-point for the optics, 38 empty bands): 27 s on 4 vCPUs (AMD EPYC).", "Together these used 13 vCPU-minutes."]}}